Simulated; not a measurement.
{"formula": "CaMgSiO4", "space_group": "Pnma", "property": "the elastic constants, and the bulk, shear and Young's moduli, in HSE06", "method": {"name": "small strains in HSE06, starting from the crystal as relaxed in HSE06", "program": "dft", "run_in": "HSE06", "as_run": ["The DFT code strained the relaxed crystal in HSE06. Its stresses are corrected for a coarse k-mesh by runs of r²SCAN."], "in_general": "The crystal is relaxed in HSE06, with D3 dispersion if its ground state is in HSE06+D3 or has layers, chains or molecules, and strained slightly along each independent direction, in its magnetic order. Each cell's atoms are relaxed on a coarse k-mesh, and r²SCAN's change of stress on a fine one corrects for that, except in magnetic, correlated or nearly gapless insulators. The moduli are Hill's means at 0 K. The DFT code relaxes the crystal and each strained cell's atoms, and gives the stresses. Our own scripts combine them and fit the constants."}, "notes": ["The DFT code strained the relaxed crystal in HSE06. Its stresses are corrected for a coarse k-mesh by runs of r²SCAN."], "values": {"bulk_modulus_in_HSE06_in_GPa": 108, "shear_modulus_in_HSE06_in_GPa": 59, "Young's_modulus_in_HSE06_in_GPa": 149}, "structure": {"cell": {"a": 11.13, "b": 6.365, "c": 4.817}, "sites": [["Ca", "4c", 0.2233, 0.25, 0.4791], ["Mg", "4a", 0, 0, 0], ["Si", "4c", 0.4192, 0.25, 0.9102], ["O", "4c", 0.0511, 0.25, 0.7477], ["O", "4c", 0.4227, 0.25, 0.2457], ["O", "8d", 0.1467, 0.545, 0.2719]], "relaxed_in": "HSE06", "starting_structure": "a measured one from the Crystallography Open Database"}, "notes_on_the_results": {"notes": ["Elastic constants in GPa (atoms relaxed under strains of about 1%, x along a and y in the plane of a and b): C₁₁ = 156, C₁₂ = 76.4, C₁₃ = 59.0, C₂₂ = 186, C₂₃ = 69.4, C₃₃ = 228, C₄₄ = 61.8, C₅₅ = 62.0, C₆₆ = 52.4.", "A polycrystal, by Hill's mean: bulk modulus 108 GPa, shear modulus 58.8 GPa, Young's modulus 149 GPa, Poisson's ratio 0.27.", "Held at HSE06's lattice and not its own, and with its atoms relaxed, r²SCAN gives a bulk modulus of 109 GPa and a shear modulus of 58.7 GPa."]}, "run_times": {"this_calculation": ["r²SCAN relaxation in a fixed cell for the elastic constants, 7 runs (28 atoms, 60 k-points): from 11 s (4 steps) to 25 s (5 steps) on 16 vCPUs, summing to 1.9 min.", "HSE06 relaxation in a fixed cell for the elastic constants, 6 runs (28 atoms, 18 k-points): from 18 s to 24 s (both of those: 3 steps) on 16 vCPUs (AMD EPYC), summing to 2.1 min.", "r²SCAN single point for the elastic constants, 6 runs (28 atoms, 18 k-points): 13 to 14 s each on 4 vCPUs (AMD EPYC), summing to 79 s.", "r²SCAN single point for the elastic constants, 6 runs (28 atoms, 60 k-points): 5 to 9 s each on 16 vCPUs, summing to 44 s.", "Together these used 80 vCPU-minutes."]}}